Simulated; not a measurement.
{"formula": "Sc2Ni3Ga5", "space_group": "Cmc2_1", "property": "orbital make-up of the electronic states", "method": {"name": "r²SCAN, with Löwdin's projections of the states", "program": "our DFT code", "known_error": "In our tests on 61 crystals, our DFT code and VASP agreed within 0.05 eV on a centre and 1 point on a share nine times in ten, but another choice of orbitals often changes a share by 10 to 60% of itself, and typically moves a centre by 0.1 eV, or by 0.3 for an early metal's d and 0.7 for a metal's p."}, "notes": ["Our DFT code projects the states on free atoms' orbitals, made orthogonal by Löwdin's method, and our own script averages over energy, so counts and shares are approximate.", "A shell's centre is the mean energy of the middle 80% of its filled states, over all its element's atoms, and its marks are the means around their 10% and 90% points. Its count includes its share of the bonds, so a formally empty shell has one too.", "Energies are from the Fermi level, and states are counted down to −12 eV, or −17 for Sc 3d, Ga 4s and Ga 4p. A shell may have gaps between its marks, so its centre is a mean and needn't be a level. Weight in a distant band can pull a mark far out, and the centre too.", "Densities of states are of both spins, and are converged to about 5%, except beside narrow peaks and in dips. Those at the Fermi level are averaged over about 0.1 eV, so beside a steep edge they take in its tail.", "The rest of the states lies in shells that aren't named, such as most elements' outer s, or in no orbital, as between the atoms. Most metals' empty p shells aren't projected on, so their neighbours' counts and shares take in part of that weight.", "The d shell of Sc is wide enough to take in part of the neighbours' states, so its weight in the filled states and at the Fermi level can be too high."], "structure": {"cell": {"a": 4.046, "b": 23.497, "c": 6.267}, "sites": [["Sc", "4a", 0, 0.0178, 0], ["Sc", "4a", 0, 0.3269, 0.0336], ["Ni", "4a", 0, 0.1059, 0.7348], ["Ni", "4a", 0, 0.2747, 0.5464], ["Ni", "4a", 0, 0.4504, 0.7845], ["Ga", "4a", 0, 0.0999, 0.3452], ["Ga", "4a", 0, 0.2055, 0.8359], ["Ga", "4a", 0, 0.2113, 0.2481], ["Ga", "4a", 0, 0.3766, 0.5033], ["Ga", "4a", 0, 0.4493, 0.1812]], "relaxed_in": "r²SCAN", "starting_structure": "a calculated one from the Alexandria database"}, "values": {"filled_shells": {"Sc 3d": {"electrons_per_atom": 1.9, "centre_eV": -2.1, "lower_mark_eV": -6.1, "upper_mark_eV": -0.3}, "Ni 3d": {"electrons_per_atom": 8.9, "centre_eV": -2.04, "lower_mark_eV": -3.3, "upper_mark_eV": -1.0}, "Ga 4s": {"electrons_per_atom": 1.1, "centre_eV": -6.75, "lower_mark_eV": -9.6, "upper_mark_eV": -2.6}, "Ga 4p": {"electrons_per_atom": 2.3, "centre_eV": -3.41, "lower_mark_eV": -7.8, "upper_mark_eV": -0.6}}, "states_at_the_fermi_level_per_eV_per_atom": 0.4, "mean_states_per_eV_per_atom_in_ranges_from_the_fermi_level": {"−1.5 to 0 eV": 0.66, "−0.3 to 0 eV": 0.47, "0 to 0.3 eV": 0.42, "0 to 1.5 eV": 0.34}, "shares_at_the_fermi_level_percent": {"Ga 4p": 33, "Sc 3d": 29, "Ni 3d": 27, "Ga 4s": 4, "the rest": 6}, "states_at_the_fermi_level_per_eV_per_atom_of_its_element": {"Sc 3d": 0.59, "Ni 3d": 0.36, "Ga 4s": 0.034, "Ga 4p": 0.27}}, "ground_state": {"method": "r²SCAN", "program": "our DFT code", "energy_above_hull_meV_per_atom": 50, "magnetic_order": "none"}, "notes_on_the_results": {"notes": ["Within 1.5 eV of the Fermi level the density of states, per eV and atom and averaged over about 0.1 eV, is highest (1.06) at the lower end of that range. Within 1.5 eV of the Fermi level it is lowest (0.25) at +1.30 eV."]}, "run_times": {"this_property": ["Our DFT code, r²SCAN single point with density of states (20 atoms, 486 k-points, 3,179-point k-mesh for the density of states): 9.2 min on 16 vCPUs (Intel Xeon)."]}}